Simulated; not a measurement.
{"formula": "RbCdPdBr6", "space_group": "C2", "property": "magnetic ground state among collinear orders", "method": {"name": "r²SCAN+rVV10", "program": "dft", "known_error": "On insulators without a U in our tests, it told rightly whether a magnet has a net moment or is an antiferromagnet in 124 of 135, missed measured ordered moments by 0.4 μB on average, and gave an order to 9 of 22 that really have none. Its competing phases and elements may have used any of our builds. Put on one zero, their energies agreed within 0.13 meV per atom in nine of ten, but about one magnetic run in fifty ended in another state."}, "notes": ["The moments are spins alone, and a site's is that within a sphere whose radius is about 0.4 of its atom's shortest bond.", "A label such as Br3 counts that element's sites, in the structure's order.", "Without a U, the gap in r²SCAN+rVV10 of a compound with moments on an open d shell can be several times too narrow."], "caution": "Some of these results are doubtful; see the notes after them.", "values": {"magnetic_order": "antiferromagnetic", "kind_of_order_is_decided_in_this_method": false, "net_moment_μB_per_formula_unit": 0.0, "site_moments_μB": {"Pd": [0.5, -0.5], "Br3": [0.15, -0.15]}, "list_of_orders": [{"order": "the ground state's order (spins opposed in half of the Pd–Pd pairs at 6.75 Å and none at 7.53 Å)", "energy_meV_per_magnetic_atom": -0.8}, {"order": "spins opposed in half of the Pd–Pd pairs at 6.75 Å and all at 7.53 Å", "energy_meV_per_magnetic_atom": -0.5}, {"order": "spins opposed in none of the Pd–Pd pairs at 6.75 Å and all at 7.53 Å", "energy_meV_per_magnetic_atom": -0.5}, {"order": "spins opposed in all of the Pd–Pd pairs at 6.75 Å and all at 7.53 Å", "energy_meV_per_magnetic_atom": -0.1}, {"order": "parallel spins", "energy_meV_per_magnetic_atom": 0}]}, "structure": {"cell": {"a": 7.084, "b": 11.484, "c": 7.527, "beta": 93.11}, "sites": [["Rb", "2a", 0, 0, 0], ["Cd", "2b", 0, 0.6743, 0.5], ["Pd", "2b", 0, 0.3261, 0.5], ["Br", "4c", 0.1407, 0.4815, 0.6931], ["Br", "4c", 0.1711, 0.1781, 0.6902], ["Br", "4c", 0.2066, 0.8131, 0.7224]], "relaxed_in": "r²SCAN+rVV10", "starting_structure": "a calculated one from the Alexandria database"}, "ground_state": {"method": "r²SCAN+rVV10", "program": "dft", "energy_above_hull_meV_per_atom": 88}, "notes_on_the_results": {"notes": ["By their coarse meshes of k-points, the list's energies can be several meV off.", "The magnetic order is undecided, since the lowest states are too close to rank with confidence. One of them has a net moment of 1.0 μB per formula unit, and the values are for another. Spins are opposed in half of the Pd–Pd pairs at 6.75 Å and in all at 7.08 Å. The spins form alternating (110) layers, 6.0 Å apart. With its spins parallel, the net moment is 1.00 μB per formula unit, which counts the spin outside the spheres too.", "This is the lowest state found from seven collinear starts. The list's distances and energies, per Pd, are from rougher runs with fewer k-points, on the structure relaxed from parallel spins. With the full k-points, and relaxed only where that promised a gain, this state lies 0.8 meV per Pd below parallel spins. Relaxing this order promised next to no gain, so its structure is the one to which the parallel start relaxed. The gap depends on the order: in r²SCAN+rVV10 and on the same k-points, another state, with a net moment of 1.0 μB per formula unit, has a gap that is 0.07 eV narrower. The list leaves out further states, from +0.2 up."]}}